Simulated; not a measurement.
{"formula": "Lu2O2(O2)", "space_group": "C2/m", "property": "point defect", "of": {"defect": "Cl on O's site", "site": ["O", "4i", 0.4042, 0, 0.5478]}, "method": {"name": "HSE06 supercell at one k-point, with the atoms held where r²SCAN left them after a search in PBEsol, and corrected for its size", "program": "VASP 6.6.1, with our DFT code for the band gap and the permittivities, and pydefect 0.10.1 for the correction"}, "notes": ["Charges from +1 to −1 were calculated, in a supercell of 72 atoms whose images lie 9.5 Å apart. There, at one mean-value k-point, away from Γ, VASP relaxed twelve defect structures with PBEsol, and then, with r²SCAN, the best at each charge that the defect held. A relaxation stops, often at its first step in the second functional, once it is predicted to gain under 4 meV more in the first or 8 meV in the second, and that gain is counted. One that runs out of steps may have up to 50 meV left. The size correction (after Kumagai and Oba) uses a static permittivity of 10.1 to 11.4 by axis. Of two sites it is on the one that is lowest at a charge of +1, by 0.28 eV in PBEsol. Its other charges were started only there, and on another site its levels may differ.", "Only the nearest neighbours are listed, so longer bonds may be left out.", "The remaining notes are on the crystal's structure and ground state.", "The gap in r²SCAN is typically 20 to 30% too narrow, by our tests."], "caution": "Some of these results are doubtful; see the notes after them.", "structure": {"cell": {"a": 6.762, "b": 3.577, "c": 6.035, "beta": 95.77}, "sites": [["Lu", "4i", 0.1795, 0, 0.2278], ["O", "4i", 0.1454, 0, 0.8535], ["O", "4i", 0.4042, 0, 0.5478]], "relaxed_in": "r²SCAN", "starting_structure": "a calculated one from the Alexandria database"}, "values": {"host_band_gap_eV": 5.93, "stable_charges": [1, 0, -1], "transition_levels": [{"charges": "+1/0", "above_valence_band_eV": 2.45, "below_conduction_band_eV": 3.48}, {"charges": "0/-1", "above_valence_band_eV": 2.92, "below_conduction_band_eV": 3.01}]}, "ground_state": {"method": "r²SCAN", "program": "our DFT code", "energy_above_hull_meV_per_atom": 25, "magnetic_order": "none"}, "notes_on_the_results": {"notes": ["VASP then ran HSE06 on three of the defect's structures and on the perfect cell, with the atoms held. Those are the states that were stable in r²SCAN or might become so, and the hybrid hasn't tested any other charge. The valence-band top is the perfect cell's highest level, moved by r²SCAN's step from its k-point to the true top, and the gap of 5.9 eV is HSE06's by our DFT code.", "As the Fermi level rises through the gap, the defect's charge goes from +1 to 0, then −1. (+1/0) lies 2.45 eV above the valence-band top and 3.48 eV below the conduction-band bottom. (0/−1) lies 2.92 eV above the valence-band top and 3.01 eV below the conduction-band bottom.", "Counting from the valence-band top, the study from r²SCAN's energies, in the same gap, has (+1/0) at 2.30 eV; (0/−1) at 2.92 eV.", "At a charge of +1, it has 1 O at 1.63 Å, where O had 1 O at 1.47 Å. At a charge of 0, with one unpaired electron and 59% of the atoms' spin on one O, it has 1 O at 2.08 Å and 3 Lu at 2.50 to 2.53 Å, where O had 1 O at 1.47 Å and 3 Lu at 2.34 Å. At a charge of −1, it has 4 O at 2.37 to 2.82 Å and 3 Lu at 2.51 Å, where O had 4 O at 1.47 to 2.76 Å and 3 Lu at 2.34 Å, and one O atom has moved 1.0 Å away from the defect's site.", "At a charge of +1, HSE06 leaves a force of 1.0 eV/Å, net of any in the perfect cell, on an atom, so that state might gain up to some tenths of an eV by relaxing.", "HSE06 often makes so wide a gap too narrow, by a few tenths of an eV or, in the widest, by over 2 eV, so levels may lie further from one edge or both than is given, and one just inside the true gap may be missed."], "on_the_method": {"known_error": "Twenty donors' levels were 0.13 eV from measured ones on average, but the eight deeper than 0.1 eV were 0.3 off and the worst 1.2."}}, "run_times": {"this_property": ["Our DFT code, r²SCAN single point (6 atoms, 128 k-points): 6 s on 4 vCPUs (AMD EPYC).", "Our DFT code, HSE06 single point with band energies (6 atoms, 81 k-points, bands at 8 k-points): 38 s on 16 vCPUs (Intel Xeon).", "Our DFT code, r²SCAN single point with band energies (6 atoms, 256 k-points, bands at 4 k-points): 7 s on 4 vCPUs (Intel Xeon Platinum 8488C).", "Our DFT code, r²SCAN DFPT Γ-point phonons, permittivity and Born charges with their ground state (6 atoms, 128 k-points, further k-points of its own for the field's response): 11 s on 16 vCPUs (AMD EPYC).", "pydefect, finite-size charge corrections, 13 runs: 1 to 2 s each on 4 vCPUs, summing to 25 s.", "Its runs, timed or not, include those on the perfect crystal, and the semilocal search for the defect's structures."]}}